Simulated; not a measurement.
{"formula": "AgZnGa4", "space_group": "P2/c", "property": "plasma frequency and Fermi velocity", "method": {"name": "r²SCAN", "program": "The DFT code and BoltzTraP2 26.3.1", "known_error": "In our tests on 28 metals, its plasma frequencies missed the measured ones by 13% in the median and were mostly too high, most of all in the magnets Fe and FeSn, at 1.7 and 2.6 times the measured."}, "notes": ["BoltzTraP2 interpolated the bands from 16213 irreducible k-points. The sums over the Fermi surface are at 300 K, without spin–orbit coupling. The plasma frequency is Drude's, unscreened. All electrons are taken to have one mean free path λ, which isn't calculated. Correlations that make electrons heavier are left out."], "caution": "The crystal's structure or ground state is in some doubt; see the notes after the results.", "values": {"plasma_frequency_eV": 7.3, "rms_fermi_velocity_1e5_m_per_s": 10.3, "resistivity_times_mean_free_path_1e-16_ohm_m2": 10.4, "lowest_plasma_frequency_eV": 6.29, "highest_plasma_frequency_eV": 8.17, "resistivity_times_mean_free_path_along_best_axis_1e-16_ohm_m2": 8.82, "resistivity_times_mean_free_path_along_worst_axis_1e-16_ohm_m2": 13.2}, "structure": {"cell": {"a": 9.408, "b": 4.343, "c": 5.241, "beta": 103.82}, "sites": [["Ag", "2e", 0, 0.1246, 0.25], ["Zn", "2f", 0.5, 0.3808, 0.25], ["Ga", "4g", 0.1724, 0.3757, 0.948], ["Ga", "4g", 0.3413, 0.1256, 0.5741]], "relaxed_in": "r²SCAN", "starting_structure": "a calculated one from the Alexandria database"}, "ground_state": {"method": "r²SCAN", "program": "dft", "energy_above_hull_meV_per_atom": 114, "magnetic_order": "none"}, "notes_on_the_results": {"notes": ["The plasma frequency is 8.17 eV at 20° from the normal to the ab plane, 7.33 at 5° from [10−1] and 6.29 along b, with a root mean square of 7.30. On their own k-mesh, these sums have 0.34 states per eV and atom at the Fermi level.", "The resistivity times λ is 8.82 × 10⁻¹⁶ Ω m² at 27° from the normal to the ab plane, 9.97 along [10−1] and 13.2 along b, with a harmonic mean of 10.4.", "The remaining notes are on the crystal's structure and ground state.", "The crystal's relaxation moved far from the starting structure."]}, "run_times": {"this_property": ["r²SCAN single point with band energies, 25 runs (12 atoms, 224 k-points): from 12 s (bands at 112 k-points) to 59 s (bands at 1,474 k-points) on 16 vCPUs, summing to 16 min.", "BoltzTraP2, band interpolation and Boltzmann transport, 4 runs (12 atoms): from 14 s (8 bands, 112 irreducible k-points) to 31 s (9 bands, 2,100 irreducible k-points) on 4 vCPUs (AMD EPYC), summing to 85 s.", "BoltzTraP2, band interpolation and Boltzmann transport, 2 runs (12 atoms, 9 bands): 92 s (5,813 irreducible k-points) and 13 min (16,213 irreducible k-points) on 32 vCPUs (Intel Xeon).", "Together these used 12 vCPU-hours."]}}